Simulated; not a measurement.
{"formula": "Tl2PbS2", "space_group": "P-3m1", "property": "relaxed structure and formation energy", "method": {"name": "r²SCAN+rVV10", "program": "dft", "known_error": "On layered crystals in our tests, it missed measured formation enthalpies by 0.08 eV per atom and volumes by 1.9% on average. Its competing phases and elements may have used any of our builds. Put on one zero, their energies agreed within 0.13 meV per atom in nine of ten, but about one magnetic run in fifty ended in another state."}, "notes": ["A learned potential took the relaxation's first steps, and DFT finished it. No distortion of lower symmetry was looked for, except any that an order of spins or orbitals brings, so the crystal may be unstable against one.", "The hull is built from a list of measured and predicted phases of these elements, in the same method. Most of those were relaxed by a learned potential and then loosely by DFT, which in a few left the potential's cell as it was.", "Without spin–orbit coupling, which lowers free atoms of Tl, Pb, Bi and Po, the cohesive energy is too high.", "The formation energy is relative to hcp Tl, fcc Pb and orthorhombic S₈.", "Our list of phases has no other structure of this formula, so none was compared."], "caution": "Some of these results are doubtful; see the notes after them.", "structure": {"cell": {"a": 4.147, "c": 9.602}, "sites": [["Tl", "2d", "1/3", "2/3", 0.3543], ["Pb", "1a", 0, 0, 0], ["S", "2d", "1/3", "2/3", 0.8198]], "relaxed_in": "r²SCAN+rVV10", "before_relaxation": {"source": "a calculated one from the Open Quantum Materials Database", "space_group": "P-3m1", "cell": {"a": 4.228, "c": 9.841}, "sites": [["Tl", "2d", "1/3", "2/3", 0.3454], ["Pb", "1a", 0, 0, 0], ["S", "2d", "1/3", "2/3", 0.8244]]}}, "values": {"formation_energy_eV_per_atom": -0.514, "energy_above_hull_meV_per_atom": 6, "cohesive_energy_eV_per_atom": 3.31, "band_gap_eV": 0.0, "states_at_fermi_level_per_eV_per_atom": 0.008, "unenhanced_sommerfeld_coefficient_mJ_per_K2_per_mol_of_atoms": 0.019, "density_g_per_cm3": 7.9, "volume_Å3_per_atom": 28.6, "magnetic_order": "none", "formation_energy_with_spin_orbit_eV_per_atom": -0.423, "band_gap_with_spin_orbit_eV": 0.0, "states_at_fermi_level_with_spin_orbit_per_eV_per_atom": 0.013, "dimensions_of_bonding": 2, "is_polar": false, "nearest_neighbours_Å": {"Tl–S": 2.92, "Pb–S": 2.95}, "neighbours": {"Tl": "3 S at 2.92 Å and 3 Tl at 3.68 Å", "Pb": "6 S at 2.95 Å [PbS₆ octahedron]", "S": "3 Tl at 2.92 Å and 3 Pb at 2.95 Å"}, "lowest_mixture_of_other_formulas": [{"formula": "Tl2S", "space_group": "P3", "share_of_atoms": 0.6, "formation_energy_eV_per_atom": -0.418, "structure_is_from": "the Materials Project"}, {"formula": "PbS", "space_group": "Fm-3m", "share_of_atoms": 0.4, "formation_energy_eV_per_atom": -0.671, "structure_is_from": "the Materials Project"}], "energy_above_that_mixture_meV_per_atom": 6}, "notes_on_the_results": {"notes": ["The values with spin–orbit coupling rest on a further run, with no atom moved. All the others leave it out. In our tests on four compounds of Pb, formation energies lay 0.12 eV per atom below measured enthalpies on average without the coupling, and 0.03 below with it. The coupling's change in the states at the Fermi level is only rough, above all near a band's edge, since its tetrahedra aren't corrected for the bands' curvature. The states vary steeply with energy near the Fermi level, so their average can be far from the density at that level itself.", "The states at the Fermi level are averaged over about 0.1 eV. The mesh of k-points doesn't resolve so few, so they and the Sommerfeld coefficient are only rough.", "Through its 3 S, Tl shares edges with 3 Pb, and corners with 6 Tl (Tl–S–Tl 90°) and 3 Pb. Through its 6 S, Pb shares edges with 6 Tl and 6 Pb, and corners with 6 Tl.", "The strongest bonds, judged by their lengths, form layers, and the shortest contact between those is Tl–Tl at 3.68 Å.", "The relaxed crystal is itself among the listed phases, one from OQMD.", "No moments survive from a start with parallel spins.", "Any gap is under 0.05 eV, as the valence and conduction bands touch or nearly do.", "With spin–orbit coupling it has no gap, as the valence and conduction bands overlap by at least 0.16 eV. Without it there is none, as they touch.", "Its bands, in r²SCAN+rVV10, touch or overlap only slightly, and that functional can close a real gap."]}, "run_times": {"relaxation_and_ground_state": ["The learned potential PET-MAD, first guess at the structure, which DFT may not use (5 atoms): 11 s on 4 vCPUs (Intel Xeon).", "r²SCAN+rVV10 single point (5 atoms, 72 k-points, spin-polarised): 7 s on 4 vCPUs (Intel Xeon 6975P-C).", "r²SCAN+rVV10 relaxation (5 atoms, 144 k-points, 6 steps): 9 s on 4 vCPUs (Intel Xeon 6975P-C).", "r²SCAN+rVV10 relaxation (5 atoms, 324 k-points, 4 steps): 5 s on 16 vCPUs (Intel Xeon).", "r²SCAN+rVV10 single point with band energies, 4 runs (5 atoms, 243 k-points): from 4 s (bands at 27 k-points) to 19 s (bands at 612 k-points) on 4 vCPUs, summing to 39 s.", "r²SCAN+rVV10 single point with density of states (5 atoms, 144 k-points, 1,152-point k-mesh for the density of states): 10 s on 4 vCPUs (Intel Xeon Platinum 8488C).", "r²SCAN+rVV10+SOC single point with density of states (5 atoms, 144 k-points, 1,152-point k-mesh for the density of states): 3 s on one H100 GPU.", "r²SCAN+rVV10+SOC single point with band energies (5 atoms, 144 k-points, bands at 10 k-points): 9 s on 4 vCPUs (AMD EPYC).", "Together these used 7.0 vCPU-minutes and 3 s of an H100."]}}